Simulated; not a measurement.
{"formula": "C16H48Si8", "space_group": "P-1", "property": "electric field gradients and quadrupole couplings", "method": {"name": "r²SCAN+rVV10", "program": "dft", "known_error": "In our tests on 74 crystals, 83 quadrupole couplings of various elements lay typically 10% from the measured ones, and within 25% four times in five, though small ones can be far off."}, "notes": ["The gradients are for atoms at rest. Vzz is the tensor's principal value of largest size. A coupling is the size of eQVzz/h, for the isotope's tabulated quadrupole moment Q (Stone, IAEA, INDC(NDS)-0833, 2021). A site's number counts its element's sites in the structure's order.", "Our tests had no ²H. Where water or a CH₃, NH₃ or NH₄ group turns, a measured coupling is an average, and can be far smaller.", "The remaining notes are on the crystal's structure and ground state.", "In a crystal of molecules, the gap in r²SCAN+rVV10 was typically 35 to 45% narrower than by G₀W₀ in our tests."], "caution": "The crystal's structure or ground state is in some doubt; see the notes after the results.", "structure": {"cell": {"a": 9.007, "b": 9.068, "c": 9.638, "alpha": 78.5, "beta": 80.63, "gamma": 66.67}, "sites": [["Si", "2i", 0.0372, 0.139, 0.0622], ["Si", "2i", 0.022, 0.8839, 0.1618], ["Si", "2i", 0.189, 0.1238, 0.6613], ["Si", "2i", 0.2693, 0.6837, 0.2321], ["C", "2i", 0.1262, 0.1536, 0.4778], ["C", "2i", 0.1121, 0.6804, 0.855], ["C", "2i", 0.2424, 0.3024, 0.6691], ["C", "2i", 0.2458, 0.1431, 0.0589], ["C", "2i", 0.2496, 0.4806, 0.2673], ["C", "2i", 0.3256, 0.7201, 0.3983], ["C", "2i", 0.3748, 0.9321, 0.6867], ["C", "2i", 0.4409, 0.68, 0.0912], ["H", "2i", 0.0259, 0.2706, 0.4579], ["H", "2i", 0.135, 0.4151, 0.6654], ["H", "2i", 0.0879, 0.0591, 0.4604], ["H", "2i", 0.0838, 0.6872, 0.7473], ["H", "2i", 0.1065, 0.5674, 0.917], ["H", "2i", 0.2445, 0.2644, 0.0153], ["H", "2i", 0.2988, 0.2878, 0.7655], ["H", "2i", 0.1607, 0.4745, 0.3579], ["H", "2i", 0.2268, 0.1567, 0.3981], ["H", "2i", 0.2852, 0.1126, 0.166], ["H", "2i", 0.2324, 0.7258, 0.4873], ["H", "2i", 0.328, 0.3166, 0.5778], ["H", "2i", 0.2366, 0.6738, 0.8487], ["H", "2i", 0.2106, 0.456, 0.1757], ["H", "2i", 0.3366, 0.0581, -0.0069], ["H", "2i", 0.3471, 0.8331, 0.3808], ["H", "2i", 0.3534, 0.8284, 0.6658], ["H", "2i", 0.4114, 0.9043, 0.7945], ["H", "2i", 0.4463, 0.417, 0.8749], ["H", "2i", 0.3656, 0.3825, 0.2918], ["H", "2i", 0.421, 0.6593, 0.9892], ["H", "2i", 0.4599, 0.7942, 0.074], ["H", "2i", 0.4383, 0.621, 0.4297], ["H", "2i", 0.4774, -0.0567, 0.6131]], "relaxed_in": "r²SCAN+rVV10", "starting_structure": "a calculated one from the Materials Project"}, "values": {"sites": {"Si1": {"Vzz_1e21_V_per_m2": 2.09, "asymmetry": 0.09}, "Si2": {"Vzz_1e21_V_per_m2": 1.35, "asymmetry": 0.27}, "Si3": {"Vzz_1e21_V_per_m2": 1.07, "asymmetry": 0.23}, "Si4": {"Vzz_1e21_V_per_m2": 1.17, "asymmetry": 0.31}, "C1": {"Vzz_1e21_V_per_m2": -1.07, "asymmetry": 0.17}, "C2": {"Vzz_1e21_V_per_m2": -0.8, "asymmetry": 0.26}, "C3": {"Vzz_1e21_V_per_m2": -0.97, "asymmetry": 0.11}, "C4": {"Vzz_1e21_V_per_m2": -0.79, "asymmetry": 0.07}, "C5": {"Vzz_1e21_V_per_m2": -1.05, "asymmetry": 0.05}, "C6": {"Vzz_1e21_V_per_m2": -1.02, "asymmetry": 0.09}, "C7": {"Vzz_1e21_V_per_m2": -1.01, "asymmetry": 0.14}, "C8": {"Vzz_1e21_V_per_m2": -1.0, "asymmetry": 0.14}, "H1": {"Vzz_1e21_V_per_m2": 2.88, "asymmetry": 0.03, "Vzz_axis": "towards a neighbouring C", "isotope": "2H", "quadrupole_coupling_size_MHz": 0.199, "highest_NQR_line_MHz": 0.151}, "H2": {"Vzz_1e21_V_per_m2": 2.88, "asymmetry": 0.03, "Vzz_axis": "towards a neighbouring C", "isotope": "2H", "quadrupole_coupling_size_MHz": 0.199, "highest_NQR_line_MHz": 0.151}, "H3": {"Vzz_1e21_V_per_m2": 2.88, "asymmetry": 0.03, "Vzz_axis": "towards a neighbouring C", "isotope": "2H", "quadrupole_coupling_size_MHz": 0.199, "highest_NQR_line_MHz": 0.151}, "H4": {"Vzz_1e21_V_per_m2": 2.87, "asymmetry": 0.03, "Vzz_axis": "towards a neighbouring C", "isotope": "2H", "quadrupole_coupling_size_MHz": 0.199, "highest_NQR_line_MHz": 0.15}, "H5": {"Vzz_1e21_V_per_m2": 2.86, "asymmetry": 0.03, "Vzz_axis": "towards a neighbouring C", "isotope": "2H", "quadrupole_coupling_size_MHz": 0.198, "highest_NQR_line_MHz": 0.15}, "H6": {"Vzz_1e21_V_per_m2": 2.86, "asymmetry": 0.03, "Vzz_axis": "towards a neighbouring C", "isotope": "2H", "quadrupole_coupling_size_MHz": 0.198, "highest_NQR_line_MHz": 0.15}, "H7": {"Vzz_1e21_V_per_m2": 2.89, "asymmetry": 0.03, "Vzz_axis": "towards a neighbouring C", "isotope": "2H", "quadrupole_coupling_size_MHz": 0.2, "highest_NQR_line_MHz": 0.151}, "H8": {"Vzz_1e21_V_per_m2": 2.89, "asymmetry": 0.03, "Vzz_axis": "towards a neighbouring C", "isotope": "2H", "quadrupole_coupling_size_MHz": 0.199, "highest_NQR_line_MHz": 0.151}, "H9": {"Vzz_1e21_V_per_m2": 2.85, "asymmetry": 0.03, "Vzz_axis": "towards a neighbouring C", "isotope": "2H", "quadrupole_coupling_size_MHz": 0.197, "highest_NQR_line_MHz": 0.149}, "H10": {"Vzz_1e21_V_per_m2": 2.87, "asymmetry": 0.03, "Vzz_axis": "towards a neighbouring C", "isotope": "2H", "quadrupole_coupling_size_MHz": 0.198, "highest_NQR_line_MHz": 0.15}, "H11": {"Vzz_1e21_V_per_m2": 2.89, "asymmetry": 0.03, "Vzz_axis": "towards a neighbouring C", "isotope": "2H", "quadrupole_coupling_size_MHz": 0.2, "highest_NQR_line_MHz": 0.151}, "H12": {"Vzz_1e21_V_per_m2": 2.85, "asymmetry": 0.03, "Vzz_axis": "towards a neighbouring C", "isotope": "2H", "quadrupole_coupling_size_MHz": 0.197, "highest_NQR_line_MHz": 0.149}, "H13": {"Vzz_1e21_V_per_m2": 2.91, "asymmetry": 0.03, "Vzz_axis": "towards a neighbouring C", "isotope": "2H", "quadrupole_coupling_size_MHz": 0.201, "highest_NQR_line_MHz": 0.152}, "H14": {"Vzz_1e21_V_per_m2": 2.89, "asymmetry": 0.03, "Vzz_axis": "towards a neighbouring C", "isotope": "2H", "quadrupole_coupling_size_MHz": 0.199, "highest_NQR_line_MHz": 0.151}, "H15": {"Vzz_1e21_V_per_m2": 2.89, "asymmetry": 0.03, "Vzz_axis": "towards a neighbouring C", "isotope": "2H", "quadrupole_coupling_size_MHz": 0.2, "highest_NQR_line_MHz": 0.151}, "H16": {"Vzz_1e21_V_per_m2": 2.87, "asymmetry": 0.03, "Vzz_axis": "towards a neighbouring C", "isotope": "2H", "quadrupole_coupling_size_MHz": 0.199, "highest_NQR_line_MHz": 0.15}, "H17": {"Vzz_1e21_V_per_m2": 2.86, "asymmetry": 0.03, "Vzz_axis": "towards a neighbouring C", "isotope": "2H", "quadrupole_coupling_size_MHz": 0.198, "highest_NQR_line_MHz": 0.15}, "H18": {"Vzz_1e21_V_per_m2": 2.87, "asymmetry": 0.03, "Vzz_axis": "towards a neighbouring C", "isotope": "2H", "quadrupole_coupling_size_MHz": 0.198, "highest_NQR_line_MHz": 0.15}, "H19": {"Vzz_1e21_V_per_m2": 2.84, "asymmetry": 0.03, "Vzz_axis": "towards a neighbouring C", "isotope": "2H", "quadrupole_coupling_size_MHz": 0.196, "highest_NQR_line_MHz": 0.149}, "H20": {"Vzz_1e21_V_per_m2": 2.83, "asymmetry": 0.03, "Vzz_axis": "towards a neighbouring C", "isotope": "2H", "quadrupole_coupling_size_MHz": 0.196, "highest_NQR_line_MHz": 0.148}, "H21": {"Vzz_1e21_V_per_m2": 2.91, "asymmetry": 0.03, "Vzz_axis": "towards a neighbouring C", "isotope": "2H", "quadrupole_coupling_size_MHz": 0.201, "highest_NQR_line_MHz": 0.152}, "H22": {"Vzz_1e21_V_per_m2": 2.89, "asymmetry": 0.03, "Vzz_axis": "towards a neighbouring C", "isotope": "2H", "quadrupole_coupling_size_MHz": 0.2, "highest_NQR_line_MHz": 0.151}, "H23": {"Vzz_1e21_V_per_m2": 2.85, "asymmetry": 0.03, "Vzz_axis": "towards a neighbouring C", "isotope": "2H", "quadrupole_coupling_size_MHz": 0.197, "highest_NQR_line_MHz": 0.149}, "H24": {"Vzz_1e21_V_per_m2": 2.86, "asymmetry": 0.03, "Vzz_axis": "towards a neighbouring C", "isotope": "2H", "quadrupole_coupling_size_MHz": 0.198, "highest_NQR_line_MHz": 0.15}}}, "ground_state": {"method": "r²SCAN+rVV10", "program": "dft", "energy_above_hull_meV_per_atom": 57, "magnetic_order": "none"}, "notes_on_the_results": {"notes": ["The remaining notes are on the crystal's structure and ground state.", "The crystal's relaxation moved far from the starting structure."]}, "run_times": {"this_property": ["r²SCAN+rVV10 single point with electric field gradients (72 atoms, 60 k-points): 21 s on 16 vCPUs (Intel Xeon)."]}}